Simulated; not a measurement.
{"formula": "Ni3AgO", "space_group": "Pm-3m", "property": "orbital make-up of the electronic states", "method": {"name": "r²SCAN, with Löwdin's projections of the states", "program": "our DFT code", "known_error": "In our tests on 61 crystals, our DFT code and VASP agreed within 0.05 eV on a centre and 1 point on a share nine times in ten, but another choice of orbitals often changes a share by 10 to 60% of itself, and typically moves a centre by 0.1 eV, or by 0.3 for an early metal's d and 0.7 for a metal's p."}, "notes": ["Our DFT code projects the states on free atoms' orbitals, made orthogonal by Löwdin's method, and our own script averages over energy, so counts and shares are approximate.", "A shell's centre is the mean energy of the middle 80% of its filled states, over all its element's atoms, and its marks are the means around their 10% and 90% points. Its count includes its share of the bonds, so a formally empty shell has one too.", "What a shell has below the lowest energy that is counted, as in the 2s bands of N, O and F, is left out, so its count can be short.", "Energies are from the Fermi level, and states are counted down to −12 eV. A shell may have gaps between its marks, so its centre is a mean and needn't be a level. Weight in a distant band can pull a mark far out, and the centre too.", "Densities of states are of both spins, and are converged to about 5%, except beside narrow peaks and in dips. Those at the Fermi level are averaged over about 0.1 eV, so beside a steep edge they take in its tail.", "The rest of the states lies in shells that aren't named, such as most elements' outer s, or in no orbital, as between the atoms. Most metals' empty p shells aren't projected on, so their neighbours' counts and shares take in part of that weight."], "caution": "The crystal's structure or ground state is in some doubt; see the notes after the results.", "structure": {"cell": {"a": 3.842}, "sites": [["Ni", "3c", 0, 0.5, 0.5], ["Ag", "1a", 0, 0, 0], ["O", "1b", 0.5, 0.5, 0.5]], "relaxed_in": "r²SCAN", "starting_structure": "a calculated one from the Alexandria database"}, "values": {"filled_shells": {"Ni 3d": {"electrons_per_atom": 8.8, "centre_eV": -1.57, "lower_mark_eV": -3.8, "upper_mark_eV": -0.5}, "Ag 4d": {"electrons_per_atom": 9.8, "centre_eV": -4.89, "lower_mark_eV": -5.4, "upper_mark_eV": -3.0}, "O 2p": {"electrons_per_atom": 5.0, "centre_eV": -8.07, "lower_mark_eV": -9.0, "upper_mark_eV": -4.3}}, "states_at_the_fermi_level_per_eV_per_atom": 0.5, "mean_states_per_eV_per_atom_in_ranges_from_the_fermi_level": {"−1.5 to 0 eV": 1.96, "−0.3 to 0 eV": 0.72, "0 to 0.3 eV": 0.43, "0 to 1.5 eV": 0.34}, "shares_at_the_fermi_level_percent": {"Ni 3d": 84, "O 2p": 5, "Ag 4d": 2, "the rest": 9}, "states_at_the_fermi_level_per_eV_per_atom_of_its_element": {"Ni 3d": 0.7, "Ag 4d": 0.039, "O 2p": 0.12}}, "ground_state": {"method": "r²SCAN", "program": "our DFT code", "energy_above_hull_meV_per_atom": 305, "magnetic_order": "antiferromagnetic"}, "notes_on_the_results": {"notes": ["Within 1.5 eV of the Fermi level the density of states, per eV and atom and averaged over about 0.1 eV, is highest (2.93) at −0.75 eV. It stays above half of that from −1.93 to −0.38 eV, which reaches beyond those 1.5 eV. Within 1.5 eV of the Fermi level it is lowest (0.14) at +0.65 eV.", "The remaining notes are on the crystal's structure and ground state.", "DFT often gives a metal weak moments that the real one lacks, so this one's may not be real.", "In its magnetic order, a distortion strains the crystal by up to 1.9%, which is averaged out in the structure that is given."]}, "run_times": {"this_property": ["Our DFT code, r²SCAN single point with density of states (10 atoms, 8×8×8 k-mesh, 15×15×15 k-mesh for the density of states, spin-polarised): 61 s on 16 vCPUs (AMD EPYC)."]}}